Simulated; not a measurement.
{"formula": "BaCrF5", "space_group": "P2_12_12_1", "property": "electronic permittivity and Born charges", "method": {"name": "HSE06 perturbation theory, with the ions held, on the structure from r²SCAN+U (U = 1 eV on Cr), in its magnetic order", "program": "dft", "known_error": "In our tests of HSE06 on 15 magnetic insulators, beside four in which it gave no value or didn't finish, the electronic permittivity was typically 6% from the measured one, and no crystal's mean error was much over 10%, except in two compounds of Eu, whose values were 20 and 51% too high."}, "notes": ["The indices and the reflectance, at normal incidence, hold well below the gap and above the vibrations, and the polarisability is by Clausius and Mossotti's relation. A single permittivity is a mean over directions, and the single index and the reflectance follow from the mean electronic permittivity. The principal indices are listed lowest first, and the birefringence is their spread.", "Tensors have x along a and y in the plane of a and b, and a Born tensor is that of the atom at its site's listed position, with a row for each direction of the field. An element's sites are numbered in the structure's order.", "The structure's stability wasn't tested in HSE06.", "The remaining notes are on the crystal's structure and ground state.", "In our tests on five chlorides and bromides, the gap in r²SCAN with a U was up to 1.5 eV too narrow. We have tested no fluoride, whose gap may be several eV too narrow.", "r²SCAN+U can choose the wrong magnetic order, or give one to a crystal that really has none."], "values": {"electronic_permittivity": 2.42, "refractive_index": 1.56, "principal_refractive_indices": [1.542, 1.558, 1.571], "birefringence": 0.029, "reflectance_below_the_gap": 0.047, "electronic_polarisability_Å3_per_formula_unit": 7.51, "electronic_permittivity_tensor": [[2.38, 0, 0], [0, 2.43, 0], [0, 0, 2.47]], "born_charges_e": [{"site": "Ba", "mean": 2.71, "tensor": [[2.61, -0.06, 0.05], [-0.06, 2.74, -0.01], [-0.06, -0.02, 2.79]]}, {"site": "Cr", "mean": 3.06, "tensor": [[2.97, -0.15, -0.09], [0.09, 3.01, 0.01], [0.09, -0.03, 3.21]]}, {"site": "F1", "mean": -1.14, "tensor": [[-1.28, -0.31, 0.62], [-0.34, -0.88, 0.27], [0.63, 0.25, -1.26]]}, {"site": "F2", "mean": -1.14, "tensor": [[-0.86, -0.29, -0.06], [-0.31, -1.27, 0.26], [-0.07, 0.29, -1.3]]}, {"site": "F3", "mean": -1.12, "tensor": [[-1.18, -0.01, -0.29], [0, -1.05, 0.02], [-0.32, 0, -1.12]]}, {"site": "F4", "mean": -1.18, "tensor": [[-1.13, 0.38, -0.18], [0.39, -1.21, 0.26], [-0.17, 0.25, -1.2]]}, {"site": "F5", "mean": -1.19, "tensor": [[-1.12, -0.31, -0.16], [-0.34, -1.32, -0.31], [-0.14, -0.28, -1.12]]}]}, "structure": {"cell": {"a": 4.911, "b": 5.71, "c": 13.941}, "sites": [["Ba", "4a", 0.2284, 0.1592, 0.1583], ["Cr", "4a", 0.1727, 0.1459, 0.4156], ["F", "4a", 0.0139, 0.8702, 0.0021], ["F", "4a", 0.0236, 0.8954, 0.4862], ["F", "4a", 0.1282, 0.6506, 0.1684], ["F", "4a", 0.174, 0.0743, 0.8297], ["F", "4a", 0.1937, 0.6019, 0.8393]], "relaxed_in": "r²SCAN+U (U = 1 eV on Cr)", "starting_structure": "a calculated one from the Materials Project"}, "ground_state": {"method": "r²SCAN+U", "program": "dft", "energy_above_hull_meV_per_atom": 0, "magnetic_order": "antiferromagnetic"}, "run_times": {"this_property": ["HSE06 single point (28 atoms, 8 k-points, spin-polarised): 60 s on 16 vCPUs (AMD EPYC).", "HSE06 DFPT permittivity and Born charges with their ground state (28 atoms, 8 k-points, spin-polarised): 10 min on 32 vCPUs (AMD EPYC).", "Together these used 5.8 vCPU-hours."]}}